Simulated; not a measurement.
{"formula": "VMnAl", "space_group": "I4mm", "property": "Bader charges", "method": {"name": "r²SCAN, with Bader's analysis of the density", "program": "our DFT code", "known_error": "In our tests on over 100 crystals, our DFT code's and VASP's mean charges of an element differed by 0.01 e in the median, and by about 0.3 e at most, in perchlorates, where our DFT code's match a calculation with all the electrons."}, "notes": ["A Bader charge is not an oxidation state: in a salt it's usually smaller, and in an alloy it also counts how the atoms share the space.", "Our own script averages the atoms' charges, and gives any maximum of the density on a bond between two like atoms of a non-metal or metalloid to those atoms.", "Electrons between the atoms, as in an electride, count as an atom's unless the density has a maximum there.", "The remaining notes are on the crystal's structure and ground state.", "r²SCAN can give a metal moments that are too large, or that the real one lacks, and can choose the wrong order.", "r²SCAN's large moments on V made several metals' volumes over 5% too large in our tests."], "caution": "The crystal's structure or ground state is in some doubt; see the notes after the results.", "structure": {"cell": {"a": 3.086, "c": 8.77}, "sites": [["V", "2a", 0, 0, 0], ["Mn", "2a", 0, 0, 0.3529], ["Al", "2a", 0, 0, 0.6787]], "relaxed_in": "r²SCAN", "starting_structure": "a calculated one from the Open Quantum Materials Database"}, "values": {"mean_charges_e": {"V": 0.4, "Mn": -0.59, "Al": 0.19}, "mean_basin_volumes_Å3": {"V": 12.6, "Mn": 15.6, "Al": 13.6}}, "ground_state": {"method": "r²SCAN", "program": "our DFT code", "energy_above_hull_meV_per_atom": 31, "magnetic_order": "antiferromagnetic"}, "notes_on_the_results": {"notes": ["The remaining notes are on the crystal's structure and ground state.", "Against the structure on which the magnetic orders were first compared, the lowest one's relaxation strains the crystal by up to 3.5%."]}, "run_times": {"this_property": ["Our DFT code, r²SCAN single point with Bader charges (6 atoms, 968 k-points, spin-polarised): 38 s on 4 vCPUs (AMD EPYC)."]}}